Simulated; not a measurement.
{"formula": "DyRh2B2C", "space_group": "I4/mmm", "property": "electric field gradients and quadrupole couplings", "method": {"name": "r²SCAN", "program": "our DFT code", "known_error": "In our tests on 74 crystals, 83 quadrupole couplings of various elements lay typically 10% from the measured ones, and within 25% four times in five, though small ones can be far off."}, "notes": ["The gradients are for atoms at rest. Vzz is the tensor's principal value of largest size. A coupling is the size of eQVzz/h, for the isotope's tabulated quadrupole moment Q (Stone, IAEA, INDC(NDS)-0833, 2021).", "In our tests on five metals of lanthanides with 4f in the core, each relaxed in both codes, our DFT code's and VASP's gradients at atoms other than the lanthanide and Pt differed by up to a quarter, and small ones and their asymmetries by more.", "Any hyperfine field from the 4f moments of Dy is left out.", "The remaining notes are on the crystal's structure and ground state.", "Dy is calculated as trivalent, with its 4f electrons held in the core, so their moment and levels are left out. Its PAW file is pslibrary's, regenerated with an added f projector that was set by agreement with VASP."], "caution": "Some of these results are doubtful; see the notes after them.", "structure": {"cell": {"a": 3.765, "c": 10.326}, "sites": [["Dy", "2a", 0, 0, 0], ["Rh", "4d", 0, 0.5, 0.25], ["B", "4e", 0, 0, 0.3555], ["C", "2b", 0, 0, 0.5]], "relaxed_in": "r²SCAN", "starting_structure": "a calculated one from the Materials Project"}, "values": {"sites": {"Dy": {"Vzz_1e21_V_per_m2": null}, "Rh": {"Vzz_1e21_V_per_m2": 12.8, "asymmetry": 0.0}, "B": {"Vzz_1e21_V_per_m2": -1.47, "asymmetry": 0.0, "Vzz_axis": "along c (towards a neighbouring C)", "isotope": "11B", "quadrupole_coupling_size_MHz": 1.45, "highest_NQR_line_MHz": 0.724}, "C": {"Vzz_1e21_V_per_m2": -2.79, "asymmetry": 0.0}}}, "ground_state": {"method": "r²SCAN", "program": "our DFT code", "energy_above_hull_meV_per_atom": 0, "magnetic_order_without_4f_moments": "none"}, "notes_on_the_results": {"notes": ["In 10²¹ V/m², Vzz comes out as +0.01 (asymmetry 0.00) at Dy. That isn't given as a value, since the 4f electrons are frozen as a round shell, which leaves out their own gradient.", "By Löwdin's projections, B's p orbital along the axis of Vzz holds 0.93 electrons, and the two across it 0.81 each on average. These counts move charge from anions to cations, so they compare only between sites with like neighbours, and to about 0.03 electron. In our tests an imbalance of under 0.2 electron followed the gradient poorly.", "At Rh and C, a coarser mesh of k-points may change the gradient by up to a quarter, or by 0.04 × 10²¹ V/m² where it is small."]}, "run_times": {"this_property": ["Our DFT code, r²SCAN single point with electric field gradients (6 atoms, 6,561 k-points): 8 s on 16 vCPUs (AMD EPYC).", "Our DFT code, r²SCAN single point with electric field gradients (6 atoms, 3,087 k-points): 15 s on 4 vCPUs (AMD EPYC).", "Our DFT code, r²SCAN single point (6 atoms, 1,200 k-points): 12 s on 4 vCPUs (AMD EPYC).", "Together these used 3.9 vCPU-minutes."]}}